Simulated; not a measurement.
{"formula": "Sc8AgGa2", "space_group": "C2/m", "property": "plasma frequency and Fermi velocity", "method": {"name": "r²SCAN", "program": "The DFT code and BoltzTraP2 26.3.1", "known_error": "In our tests on 28 metals, its plasma frequencies missed the measured ones by 13% in the median and were mostly too high, most of all in the magnets Fe and FeSn, at 1.7 and 2.6 times the measured."}, "notes": ["BoltzTraP2 interpolated the bands from 910 irreducible k-points. The sums over the Fermi surface are at 300 K, without spin–orbit coupling. The plasma frequency is Drude's, unscreened. All electrons are taken to have one mean free path λ, which isn't calculated. Correlations that make electrons heavier are left out.", "These are the figures of the magnetic order that is given, and can change much with that order."], "caution": "The crystal's structure or ground state is in some doubt; see the notes after the results.", "values": {"plasma_frequency_eV": 1.26, "rms_fermi_velocity_1e5_m_per_s": 1.51, "resistivity_times_mean_free_path_1e-16_ohm_m2": 50.2, "lowest_plasma_frequency_eV": 1.12, "highest_plasma_frequency_eV": 1.48, "resistivity_times_mean_free_path_along_best_axis_1e-16_ohm_m2": 37.4, "resistivity_times_mean_free_path_along_worst_axis_1e-16_ohm_m2": 64.7}, "structure": {"cell": {"a": 17.139, "b": 4.605, "c": 6.367, "beta": 104.51}, "sites": [["Sc", "4i", 0.0933, 0, 0.4708], ["Sc", "4i", 0.1618, 0, 0.971], ["Sc", "4i", 0.2938, 0, 0.688], ["Sc", "4i", 0.4746, 0, 0.2344], ["Ag", "2a", 0, 0, 0], ["Ga", "4i", 0.3141, 0, 0.2664]], "relaxed_in": "r²SCAN", "starting_structure": "a calculated one from the Alexandria database"}, "ground_state": {"method": "r²SCAN", "program": "dft", "energy_above_hull_meV_per_atom": 80, "magnetic_order": "antiferromagnetic"}, "notes_on_the_results": {"notes": ["The plasma frequency is 1.48 eV at 2° from c, 1.16 at 2° from the normal to the bc plane and 1.12 along b, with a root mean square of 1.26. On their own k-mesh, these sums have 0.59 states per eV and atom at the Fermi level.", "The resistivity times λ is 37.4 × 10⁻¹⁶ Ω m² at 2° from c, 56.9 at 2° from the normal to the bc plane and 64.7 along b, with a harmonic mean of 50.2.", "The remaining notes are on the crystal's structure and ground state.", "DFT often gives a metal weak moments that the real one lacks, so this one's may not be real."]}, "run_times": {"this_property": ["r²SCAN single point with band energies, 8 runs (22 atoms, 192 k-points, spin-polarised): from 88 s (bands at 52 k-points) to 4.2 min (bands at 320 k-points) on 16 vCPUs (AMD EPYC), summing to 24 min.", "BoltzTraP2, band interpolation and Boltzmann transport, 4 runs (22 atoms, 30 bands): from 9 s (125 irreducible k-points) to 13 s (910 irreducible k-points) on 4 vCPUs (Intel Xeon), summing to 41 s.", "Together these used 6.6 vCPU-hours."]}}